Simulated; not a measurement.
{"formula": "Ba3InRu2O9", "space_group": "P6_3/mmc", "property": "Bader charges", "method": {"name": "r²SCAN, with Bader's analysis of the density", "program": "our DFT code", "known_error": "In our tests on over 100 crystals, our DFT code's and VASP's mean charges of an element differed by 0.01 e in the median, and by about 0.3 e at most, in perchlorates, where our DFT code's match a calculation with all the electrons."}, "notes": ["Sites are numbered by element in the order of the structure's list, and are given only where an element's atoms differ by 0.05 e or more.", "A Bader charge is not an oxidation state: in a salt it's usually smaller, and in an alloy it also counts how the atoms share the space.", "Our own script averages the atoms' charges, and gives any maximum of the density on a bond between two like atoms of a non-metal or metalloid to those atoms.", "The remaining notes are on the crystal's structure and ground state.", "r²SCAN can choose the wrong magnetic order, or give one to a crystal that really has none."], "caution": "The crystal's structure or ground state is in some doubt; see the notes after the results.", "values": {"mean_charges_e": {"Ba": 1.61, "In": 2.02, "Ru": 1.93, "O": -1.19}, "charges_of_unlike_sites_e": {"O1": -1.13, "O2": -1.22}, "mean_basin_volumes_Å3": {"Ba": 22.2, "In": 10.8, "Ru": 9.9, "O": 12.7}}, "structure": {"cell": {"a": 5.855, "c": 14.258}, "sites": [["Ba", "2b", 0, 0, 0.25], ["Ba", "4f", "1/3", "2/3", 0.0926], ["In", "2a", 0, 0, 0], ["Ru", "4f", "1/3", "2/3", 0.6603], ["O", "6h", 0.5117, 0.0234, 0.25], ["O", "12k", 0.1721, 0.3442, 0.5865]], "relaxed_in": "r²SCAN", "starting_structure": "a measured one from the Crystallography Open Database"}, "ground_state": {"method": "r²SCAN", "program": "our DFT code", "energy_above_hull_meV_per_atom": 0, "magnetic_order": "antiferromagnetic"}, "notes_on_the_results": {"notes": ["The remaining notes are on the crystal's structure and ground state.", "Without a U, the gap in r²SCAN of a compound with moments on an open d shell can be several times too narrow.", "The ground state leaves out spin–orbit coupling, which is strong on Ru, and can change or remove the moments, and with them the order and any gap."]}, "run_times": {"this_property": ["Our DFT code, r²SCAN single point with Bader charges (30 atoms, 147 k-points, spin-polarised): 49 s on 16 vCPUs (AMD EPYC)."]}}